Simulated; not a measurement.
{"formula": "Bi3AsS3", "space_group": "P2_1/m", "property": "electronic permittivity and Born charges", "method": {"name": "HSE06 perturbation theory, with the ions held, on the structure from r²SCAN+rVV10", "program": "dft", "known_error": "In our tests of HSE06 on 19 crystals without moments, the electronic permittivity was typically 2% from the measured one, and at worst 35% too low."}, "notes": ["The remaining notes are on the crystal's structure and ground state.", "Without spin–orbit coupling, the gap in r²SCAN+rVV10 of a compound of Pb, Bi or Po can be far wider than the real one, as it is in PbTe and Bi₂Te₃.", "With spin–orbit coupling a gap in r²SCAN+rVV10 is usually too narrow, so it needn't be nearer the real one than the gap without."], "caution": "Some of these results are doubtful; see the notes after them.", "values": {"electronic_permittivity": null, "refractive_index": null, "principal_refractive_indices": null, "birefringence": null, "reflectance_below_the_gap": null, "electronic_polarisability_Å3_per_formula_unit": null, "electronic_permittivity_tensor": null, "born_charges_e": null}, "structure": {"cell": {"a": 8.153, "b": 4.124, "c": 11.46, "beta": 100.09}, "sites": [["Bi", "2e", 0.093, 0.25, 0.3542], ["Bi", "2e", 0.6017, 0.25, 0.352], ["Bi", "2e", 0.7271, 0.25, 0.9003], ["As", "2e", 0.663, 0.25, 0.6447], ["S", "2e", 0.0447, 0.25, 0.1235], ["S", "2e", 0.1647, 0.25, 0.628], ["S", "2e", 0.5217, 0.25, 0.1249]], "relaxed_in": "r²SCAN+rVV10", "starting_structure": "a calculated one from the Alexandria database"}, "ground_state": {"method": "r²SCAN+rVV10", "program": "dft", "energy_above_hull_meV_per_atom": 66, "magnetic_order": "none"}, "notes_on_the_results": {"notes": ["The numbers that follow are only as calculated, and are too unsure to count as results. The response to a field didn't converge with the k-points of our usual mesh, and no finer one was run.", "Electronic permittivity ε∞, with the ions held: 23.15 along b, and from 12.41 to 18.55 in the plane of a and c, with a mean of 18.03. Well below the gap and above the vibrations, the mean gives a refractive index of 4.247, and the birefringence is 1.289. Light that passes straight through the layers has indices of 4.297 and 4.811, which differ by 0.514.", "Born charges in e, as means over directions, with their range over an element's sites: Bi +4.74 to +7.66, As −5.98, S −7.02 to −3.00.", "Where the gap without exact exchange is narrow or closed, as it is here, HSE06's electronic permittivity can be far off.", "Spin–orbit coupling closes the gap in r²SCAN+rVV10, so these values, which leave it out, may be far off.", "The structure's stability wasn't tested in HSE06. In r²SCAN+rVV10 a vibration at Γ is imaginary, at 48i cm⁻¹.", "The remaining notes are on the crystal's structure and ground state.", "The crystal's relaxation moved far from the starting structure."]}, "run_times": {"this_property": ["HSE06 single point (14 atoms, 24 k-points): 26 s on 16 vCPUs (AMD EPYC).", "HSE06 DFPT permittivity and Born charges with their ground state (14 atoms, 24 k-points): 24 min on 32 vCPUs (AMD EPYC).", "Together these used 13 vCPU-hours."]}}